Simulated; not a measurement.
{"series": "IrCp(CO)2* + O* → Ir(cyclo[CCHCHCHCH])(CO)2* + OH* (Cp is cyclopentadienyl, C5H5) on Ir(211)", "what_changes": "the layer that covers the face", "about": "These values are gathered from the members' own records, and the series may have further members that aren't given here. A pair of members is compared in the methods that have both. The methods disagree on it if two put it in opposite orders, each by more than any stated margin, and it's otherwise too close to tell if one is within that margin. Signs are counted likewise. A percentage is null where the mean size is within the margin. Agreement between methods doesn't show that they're right.", "quantities": [{"quantity": "the top above the reactants, in eV", "methods_and_checks": ["Plane-wave PAW DFT. rev-vdW-DF2 made the structures and vibrations, from starts that learned potentials proposed, and r²SCAN+rVV10, optB88-vdW and RPBE are single points on those structures. optB88-vdW is close kin to rev-vdW-DF2, so their agreement shows little. RPBE has no dispersion, so it binds large fragments too weakly, to the slab and to each other. A star marks what is adsorbed. Energies are electronic, with no zero-point energy unless they say so. PET-MAD ran with D3 dispersion. A covered cell keeps its whole layer, and no barrier to getting through that is counted. Against 15 barriers of small molecules on Ru, Rh, Ir and NiAl, derived from measurements (three are those of functionals that match molecular beams, one of them RPBE), the mean absolute error was 0.41 eV (46% of the mean size) in rev-vdW-DF2, 0.50 (55%) in r²SCAN+rVV10, 0.35 (39%) in optB88-vdW and 0.16 (18%) in RPBE. On average rev-vdW-DF2 put the 7 from the gas 0.56 eV (77%) too low, the 5 splittings on the surface 0.29 eV (31%) too low and the 3 recombinations 0.28 eV (22%) too high. In rev-vdW-DF2, 29 differences between them of over 0.2 eV (0.87 on average) were 58% off, and 86% had the right sign. So rev-vdW-DF2 missed our pass mark (0.2 eV and 25%, with differences under 50% off and 85% right in sign). RPBE met it. Trends between faces are barely tested. No measured case had a halogen, a precursor or a large ligand, or was on Mo or a silicide. That check is of clean faces. Among spectators only two values were checked, water's binding among O on Ru and CO's barrier to burning among O on Rh (with 0.44 of a layer, against the measured 0.5), and the mean absolute error was 0.18 eV (20% of the mean size) in rev-vdW-DF2, 0.33 (37%) in r²SCAN+rVV10, 0.18 (21%) in optB88-vdW and 0.27 (30%) in RPBE. These are too few for a pass."], "members": [{"member": "none", "rev-vdW-DF2": 2.16, "r²SCAN+rVV10": 2.21, "optB88-vdW": 2.23, "RPBE": 2.41}, {"member": "O*, 14 in the cell, or 7.7 a nm²", "note": "Its own record lists doubts.", "rev-vdW-DF2": 1.18, "r²SCAN+rVV10": 1.24, "optB88-vdW": 1.19, "RPBE": 0.96}], "agreement": {"margin": 0.05, "all methods but RPBE": {"on_each_member's_sign": {"agree": 2, "disagree": 0}, "on_each_pair's_order": {"agree": 1, "disagree": 0}}, "all methods": {"on_each_member's_sign": {"agree": 2, "disagree": 0}, "on_each_pair's_order": {"agree": 1, "disagree": 0}}, "r²SCAN+rVV10 against rev-vdW-DF2": {"on_each_member's_sign": {"agree": 2, "disagree": 0}, "on_each_pair's_order": {"agree": 1, "disagree": 0}, "mean_difference": 0.055, "mean_absolute_difference_as_percent_of_the_mean_size": 3.3, "mean_absolute_difference_in_changes_between_members_as_percent_of_their_mean_size": 1.0}, "optB88-vdW against rev-vdW-DF2": {"on_each_member's_sign": {"agree": 2, "disagree": 0}, "on_each_pair's_order": {"agree": 1, "disagree": 0}, "mean_difference": 0.04, "mean_absolute_difference_as_percent_of_the_mean_size": 2.4, "mean_absolute_difference_in_changes_between_members_as_percent_of_their_mean_size": 6.1}, "RPBE against rev-vdW-DF2": {"on_each_member's_sign": {"agree": 2, "disagree": 0}, "on_each_pair's_order": {"agree": 1, "disagree": 0}, "mean_difference": 0.015, "mean_absolute_difference_as_percent_of_the_mean_size": 14.1, "mean_absolute_difference_in_changes_between_members_as_percent_of_their_mean_size": 48.0}}}]}